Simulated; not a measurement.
{"formula": "SrScMg2", "space_group": "P4/mmm", "property": "Bader charges", "method": {"name": "r²SCAN, with Bader's analysis of the density", "program": "our DFT code", "known_error": "In our tests on over 100 crystals, our DFT code's and VASP's mean charges of an element differed by 0.01 e in the median, and by about 0.3 e at most, in perchlorates, where our DFT code's match a calculation with all the electrons."}, "notes": ["A Bader charge is not an oxidation state: in a salt it's usually smaller, and in an alloy it also counts how the atoms share the space.", "Our own script averages the atoms' charges, and gives any maximum of the density on a bond between two like atoms of a non-metal or metalloid to those atoms.", "Electrons between the atoms, as in an electride, count as an atom's unless the density has a maximum there."], "caution": "The crystal's structure or ground state is in some doubt; see the notes after the results.", "structure": {"cell": {"a": 3.823, "c": 8.03}, "sites": [["Sr", "1a", 0, 0, 0], ["Sc", "1b", 0, 0, 0.5], ["Mg", "2h", 0.5, 0.5, 0.2975]], "relaxed_in": "r²SCAN", "starting_structure": "a calculated one from the Alexandria database"}, "values": {"mean_charges_e": {"Sr": 1.11, "Sc": 0.74, "Mg": -0.93}, "mean_basin_volumes_Å3": {"Sr": 24.5, "Sc": 21.6, "Mg": 35.6}}, "ground_state": {"method": "r²SCAN", "program": "our DFT code", "energy_above_hull_meV_per_atom": 87, "magnetic_order": "ferromagnetic", "kind_of_order_is_decided_in_this_method": false}, "notes_on_the_results": {"notes": ["The remaining notes are on the crystal's structure and ground state.", "The magnetic order is undecided, since the lowest states are too close to rank with confidence. DFT often gives a metal weak moments that the real one lacks, so this one's may not be real."]}, "run_times": {"this_property": ["Our DFT code, r²SCAN single point with Bader charges (4 atoms, 1,944 k-points, spin-polarised): 2.1 min on 4 vCPUs (Intel Xeon)."]}}